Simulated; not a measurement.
{"formula": "SrCuMnSe3", "space_group": "Cmcm", "property": "magnetic ground state among collinear orders", "method": {"name": "r²SCAN", "program": "dft", "known_error": "On metals of V to Ni other than oxides and halides in our tests, it told rightly whether a magnet has a net moment or is an antiferromagnet in 82 of 96, made strong magnets' net moments 14% too large on average, and gave moments to 13 of 22 that have no magnetic order. Its competing phases and elements may have used any of our builds. Put on one zero, their energies agreed within 0.13 meV per atom in nine of ten, but about one magnetic run in fifty ended in another state."}, "notes": ["The moments are spins alone, and a site's is that within a sphere whose radius is about 0.4 of its atom's shortest bond.", "A label such as Se1 counts that element's sites, in the structure's order.", "The polarisation is averaged over about 0.1 eV.", "Moments that are too large can reverse the polarisation's sign, as they do in iron.", "In our tests r²SCAN made most magnetic metals' net moments too large, a few by over half. A weak moment can be several times too large, and even a large one may not be real.", "Without a U, r²SCAN can turn an insulating sulfide or selenide with moments into a metal, as r²SCAN did GaV₄S₈ in our tests, though most such metals had no gap in HSE06 either."], "caution": "Some of these results are doubtful; see the notes after them.", "structure": {"cell": {"a": 3.98, "b": 13.254, "c": 9.942}, "sites": [["Sr", "4c", 0, 0.2475, 0.25], ["Cu", "4c", 0, 0.5345, 0.25], ["Mn", "4a", 0, 0, 0], ["Se", "4c", 0, 0.9319, 0.25], ["Se", "8f", 0, 0.3655, 0.5479]], "relaxed_in": "r²SCAN", "starting_structure": "a calculated one from the Alexandria database"}, "values": {"magnetic_order": "ferromagnetic", "kind_of_order_is_decided_in_this_method": true, "net_moment_μB_per_formula_unit": 4.02, "magnetisation_T": 0.36, "site_moments_μB": {"Cu": -0.1, "Mn": 4.14, "Se1": -0.08, "Se2": -0.05}, "spin_polarisation_at_fermi_level_percent": 90, "list_of_orders": [{"order": "parallel spins", "energy_meV_per_magnetic_atom": 0}, {"order": "spins opposed in none of the Mn–Mn pairs at 3.98 Å, none at 4.97 Å and half at 6.92 Å", "energy_meV_per_magnetic_atom": 22}, {"order": "spins opposed in none of the Mn–Mn pairs at 3.98 Å, half at 4.97 Å and none at 6.92 Å", "energy_meV_per_magnetic_atom": 27}, {"order": "spins opposed in none of the Mn–Mn pairs at 3.98 Å, none at 4.97 Å and all at 6.92 Å", "energy_meV_per_magnetic_atom": 35}, {"order": "spins opposed in none of the Mn–Mn pairs at 3.98 Å, all at 4.97 Å and none at 6.92 Å", "energy_meV_per_magnetic_atom": 38}]}, "ground_state": {"method": "r²SCAN", "program": "dft", "energy_above_hull_meV_per_atom": 63}, "notes_on_the_results": {"notes": ["By their coarse meshes of k-points, the list's energies can be several meV off.", "The pairs that Se bridges at over 140° are Mn–Se–Mn at 4.97 Å (140°).", "This is the lowest state found from ten collinear starts. The list's distances and energies, per Mn, are from rougher runs with fewer k-points, on the structure relaxed from parallel spins. With the two compared states relaxed and with the full k-points, the best other state of short period (spins opposed in none of the pairs at 3.98 Å, none at 4.97 Å and all at 6.92 Å) lies 26 meV per Mn higher. An order that turns over less often, as with two layers up and two down, or unevenly, as with one spin in four, lies closer to parallel spins, at +19.6 meV per Mn with the full k-points, but isn't counted as the best other state. The list leaves out further states, from +58 up.", "The best other state, which lay at +35 meV per Mn in the rougher runs, has relaxed into a structure that differs from the ground state's by a strain of up to 1.8% and shifts of up to 0.04 Å. A start with parallel spins that is relaxed from there reaches no clearly lower form.", "It isn't a half-metal: the minority spin has a gap of 1.20 eV, but the Fermi level lies 0.11 eV below it."]}}